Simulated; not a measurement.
{"fragment": "BH3", "formula": "BH3", "covered_by": "F*, 12 in the cell, or 11.8 a nm²", "face": "Ru(0001)", "about": "Part of a network of reactions for the thermal atomic layer deposition of Ru on itself. The slab was cut from the crystal at rev-vdW-DF2's lattice (a = 2.711, c = 4.276 Å), and is 6.4 Å thick, with its lowest 50% of atoms held. In rev-vdW-DF2's tests of this slab with Cl, CO and an adatom, a finer k-mesh than the energies' moved an energy of adsorption by up to 0.01 eV (0.5%), a wider cell (where the site was the same) by 0.01 eV (0.6%), and more held layers by 0.07 eV (3.3%), where the percentages are of those energies' mean size.", "method": "Plane-wave PAW DFT in our DFT code. rev-vdW-DF2 made the structures and vibrations, from starts that learned potentials proposed, and r²SCAN+rVV10, optB88-vdW and RPBE are single points on those structures. optB88-vdW is close kin to rev-vdW-DF2, so their agreement shows little. RPBE has no dispersion, so it binds large fragments too weakly, to the slab and to each other. A star marks what is adsorbed. Energies are electronic, with no zero-point energy unless they say so. PET-MAD ran with D3 dispersion. The slab is Ru64, with its lowest 32 atoms held, in a cell of 1.02 nm² by 22.5 Å, with a dipole correction. Its k-mesh is 2×2 shifted for structures and 3×3 shifted for energies, which are extrapolated from a Gaussian smearing of 0.2 eV. Each energy had a search for lower electronic states. rev-vdW-DF2's also tested for a magnet, and the other methods have spin only where it found one. In a bond or a structure the slab's atoms are marked (s) and the layer's (l), and z is from the slab's highest atom under the layer alone. Atoms count as bonded within 1.22 times the sum of their covalent radii plus 0.1 Å, and hollows of different stacking aren't told apart. Wavenumbers are with the slab held still, so by the reduced mass the stretch of a bond to one of its atoms is too low, by up to about half where that atom is much the lighter. The layer is held still too, so the stretch of a heavy atom's bond to one of its light atoms can be several times too low. The layer's copies are spectators, and whatever the equation names is added to them. Every structure has that same count, which stay whole on the slab but are arranged anew, and its energy is taken against the layer alone, as its own search arranged it, which needn't be the lowest way. What is added can squeeze the spectators into the rest of a small cell, which can cost more than on a wide face at this coverage. Only a metal atom that is added, bare or in a complex, may bond to spectators, and not if one of its ligands is their like. Any other bond to one counts as another species, and so as another step. Whether such a layer would form, or last at a process's temperature, isn't tested here.", "the_layer_alone_in_rev-vdW-DF2": {"copies_by_their_bonds": {"F to 3 Ru": 8, "F to 1 Ru": 4}}, "known_errors": ["Against 9 binding energies of H, O and small molecules on Ru, Rh and Ir, derived from measurements, the mean absolute error was 0.33 eV (29% of the mean size) in rev-vdW-DF2, 0.49 (43%) in r²SCAN+rVV10, 0.33 (29%) in optB88-vdW and 0.29 (25%) in RPBE. In rev-vdW-DF2, all of them were too strong. RPBE's error is mostly that of NH₃ and two alkanes, which it binds too weakly or not at all. In rev-vdW-DF2, 7 differences between them of over 0.2 eV (0.61 on average) were 25% off, and 100% had the right sign. So rev-vdW-DF2 missed our pass mark (0.2 eV and 25%, with differences under 50% off and 85% right in sign). Trends between faces are barely tested. No measured case had a halogen, a precursor or a large ligand, or was on Mo or a compound.", "That check is of clean faces. Among spectators only two values were checked, water's binding among O on Ru and CO's barrier to burning among O on Rh (with 0.44 of a layer, against the measured 0.5), and the mean absolute error was 0.18 eV (20% of the mean size) in rev-vdW-DF2, 0.33 (37%) in r²SCAN+rVV10, 0.18 (21%) in optB88-vdW and 0.27 (30%) in RPBE. These are too few for a pass.", "A lower arrangement may exist. A fragment that is no step's reactant has seldom had such a start.", "Of 161 random states and tops on covered faces, a search twice as long from another seed found one lower by over 0.1 eV for 29 (18%), by 1.12 eV at most, and only a higher one for 25. It found one for 1 of the 2 that had none.", "In 14 random cases with no spin in the narrower cells, VASP's r²SCAN+rVV10 gave the saddles' heights over their two ends within 0.008 eV of this program's on average (1.0% of their mean size), and 0.04 eV at worst."], "search": "The learned potential PET-MAD relaxed 72 starts, and then 48 changes to the lowest. Some were set aside, as it bonded to a spectator (19 starts); it broke up (1 start). Another learned potential relaxed the lowest again. DFT relaxed 4 of the proposed structures.", "reaction": "BH3(g) → BH3*", "its_energy_eV": {"covered": {"rev-vdW-DF2": -1.4, "r²SCAN+rVV10": -1.54, "optB88-vdW": -1.15, "RPBE": -0.51, "range": "1.03 eV, 90% of their mean size (0.39 eV without RPBE)", "signs": "agree"}, "clean": {"rev-vdW-DF2": -3.0, "r²SCAN+rVV10": -3.34, "optB88-vdW": -2.76, "RPBE": -2.37}}, "rise_from_the_clean_face_eV": {"rev-vdW-DF2": 1.6, "r²SCAN+rVV10": 1.8, "optB88-vdW": 1.61, "RPBE": 1.86, "range": "0.26 eV, 15% of their mean size (0.20 eV without RPBE)", "signs": "agree"}, "in_rev-vdW-DF2": {"bonded": "B to 3 Ru; H to 1 Ru (×3)", "bonded_on_the_clean_face": "B to 3 Ru; H to 1 Ru (×3)", "bonds_to_the_slab_Å": {"B1–Ru(s)": [2.17, 2.21, 2.22], "H2–Ru(s)": [1.95], "H3–Ru(s)": [1.94], "H4–Ru(s)": [1.86]}, "own_bonds_Å": {"B1–H2": 1.26, "B1–H3": 1.26, "B1–H4": 1.3}, "bader_charge_e": -0.03, "bader_charges_e": {"B1": 1.17, "H2": -0.41, "H3": -0.41, "H4": -0.38}, "work_function_eV": {"the_layer_alone": 7.5, "with_it": 7.54}, "wavenumbers_cm-1": "361 373 464 511 672 763 907 987 1240 1921 2104 2151", "to_the_nearest_spectators_Å": ["H2–F(l) 2.44", "H3–F(l) 2.45", "H4–F(l) 2.74"], "structure_Å": "B1 0.00 0.00 1.47; H2 1.05 -0.59 1.85; H3 -1.06 -0.59 1.84; H4 -0.01 1.26 1.77; Ru(s) 1.37 -0.83 -0.06; Ru(s) -0.01 1.52 -0.07; Ru(s) -1.38 -0.83 -0.06; F(l) 3.15 -1.83 1.68; F(l) -3.16 -1.83 1.68; F(l) -1.29 3.68 1.84"}, "run_times": ["a search for a fragment's layers with the learned potential PET-MAD (88 atoms): 1,569 s on 16 vCPUs (AMD EPYC).", "anneals by molecular dynamics, and relaxations with a learned potential, and not DFT (76 atoms): 120 s on one shared H100.", "relaxations with a learned potential, and not DFT, 2 runs (76 to 80 atoms): 2 s each on one shared H100.", "rev-vdW-DF2 relaxation of a slab in our DFT code, 8 runs (76 to 80 atoms): 44 to 261 s each on 16 vCPUs (AMD EPYC, Intel Xeon).", "rev-vdW-DF2 single point on a slab in our DFT code, with a search for lower electronic states, 3 runs (76 to 80 atoms): 32 to 1,076 s each on 16 vCPUs (AMD EPYC, Intel Xeon).", "a search for a fragment's poses with the learned potential PET-MAD (68 atoms): 91 s on 16 vCPUs (AMD EPYC).", "a search for a fragment's poses among spectators with the learned potential PET-MAD (80 atoms): 238 s on 16 vCPUs (AMD EPYC).", "r²SCAN+rVV10 single point on a slab in our DFT code, with a search for lower electronic states, 2 runs (76 to 80 atoms): 122 to 176 s each on 16 vCPUs (AMD EPYC).", "optB88-vdW single point on a slab in our DFT code, with a search for lower electronic states, 2 runs (76 to 80 atoms): 39 to 97 s each on 16 vCPUs (AMD EPYC, Intel Xeon).", "RPBE single point on a slab in our DFT code, with a search for lower electronic states, 2 runs (76 to 80 atoms): 35 to 47 s each on 16 vCPUs (AMD EPYC).", "rev-vdW-DF2 force constants of an adsorbate by finite differences in our DFT code (80 atoms): 371 s on 16 vCPUs (AMD EPYC)."]}